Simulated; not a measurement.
{"formula": "Mn2AlSi", "space_group": "Pmmm", "property": "plasma frequency and Fermi velocity", "method": {"name": "r²SCAN", "program": "The DFT code and BoltzTraP2 26.3.1", "known_error": "In our tests on 28 metals, its plasma frequencies missed the measured ones by 13% in the median and were mostly too high, most of all in the magnets Fe and FeSn, at 1.7 and 2.6 times the measured."}, "notes": ["BoltzTraP2 interpolated the bands from 779 irreducible k-points. The sums over the Fermi surface are at 300 K, without spin–orbit coupling. The plasma frequency is Drude's, unscreened. All electrons are taken to have one mean free path λ, which isn't calculated. Correlations that make electrons heavier are left out.", "These are the figures of the magnetic order that is given, and can change much with that order.", "The remaining notes are on the crystal's structure and ground state.", "r²SCAN can give a metal moments that are too large, or that the real one lacks, and can choose the wrong order."], "caution": "The crystal's structure or ground state is in some doubt; see the notes after the results.", "values": {"plasma_frequency_eV": 3.66, "rms_fermi_velocity_1e5_m_per_s": 4.18, "resistivity_times_mean_free_path_1e-16_ohm_m2": 17.4, "lowest_plasma_frequency_eV": 2.43, "highest_plasma_frequency_eV": 4.46, "resistivity_times_mean_free_path_along_best_axis_1e-16_ohm_m2": 12.2, "resistivity_times_mean_free_path_along_worst_axis_1e-16_ohm_m2": 34.0}, "structure": {"cell": {"a": 2.687, "b": 3.623, "c": 5.332}, "sites": [["Mn", "2q", 0, 0, 0.2562], ["Al", "1f", 0.5, 0.5, 0], ["Si", "1h", 0.5, 0.5, 0.5]], "relaxed_in": "r²SCAN", "starting_structure": "a calculated one from the Alexandria database"}, "ground_state": {"method": "r²SCAN", "program": "dft", "energy_above_hull_meV_per_atom": 51, "magnetic_order": "antiferromagnetic"}, "notes_on_the_results": {"notes": ["The plasma frequency is 4.46 eV along b, 3.78 along a and 2.43 along c, with a root mean square of 3.66. On their own k-mesh, these sums have 0.38 states per eV and atom at the Fermi level.", "The resistivity times λ is 12.2 × 10⁻¹⁶ Ω m² along b, 16.4 along a and 34.0 along c, with a harmonic mean of 17.4.", "The remaining notes are on the crystal's structure and ground state.", "The crystal's relaxation began in space group P4/mmm with 4 atoms in the primitive cell, and didn't keep that symmetry.", "Another structure of this formula, one built by analogy with a form of Fe₂AlSi, in space group P4/nmm, lies 17 meV per atom below the crystal.", "Against the structure on which the magnetic orders were first compared, the lowest one's relaxation strains the crystal by up to 17.1%."]}, "run_times": {"this_property": ["r²SCAN single point with band energies, 5 runs (8 atoms, 2,304 k-points, spin-polarised): from 12 s (bands at 132 k-points) to 21 s (bands at 320 k-points) on 16 vCPUs (AMD EPYC), summing to 88 s.", "BoltzTraP2, band interpolation and Boltzmann transport, 3 runs (8 atoms, 8 bands): from 6 s (132 irreducible k-points) to 8 s (779 irreducible k-points) on 4 vCPUs (AMD EPYC), summing to 21 s.", "Together these used 25 vCPU-minutes."]}}